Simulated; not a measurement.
{"formula": "ZnGeP2", "space_group": "P-4m2", "property": "band gap under pressure", "method": {"name": "r²SCAN, from cells of slightly less and more volume with the shape and atoms relaxed, at 0 K", "program": "dft", "known_error": "In our tests of r²SCAN on nine mostly stiff crystals without moments, the gap's dE/d ln V was on average 1.0 eV from the measured one and its dE/dP 7 meV per GPa, though a soft crystal's error per GPa can be many times that."}, "caution": "The crystal's structure or ground state is in some doubt; see the notes after the results.", "structure": {"cell": {"a": 3.806, "c": 5.483}, "sites": [["Zn", "1a", 0, 0, 0], ["Ge", "1c", 0.5, 0.5, 0.5], ["P", "2g", 0, 0.5, 0.247]], "relaxed_in": "r²SCAN", "starting_structure": "a calculated one from the Materials Project"}, "values": {"gap_slope_with_pressure_meV_per_GPa": 33.0, "gap_slope_with_log_volume_eV": -2.8, "least_direct_gap_slope_with_log_volume_eV": -3.31, "hydrostatic_bulk_modulus_GPa": 84.9}, "measured": ["Measured on ZnGeP2 (I-42d): bulk modulus 79 GPa (energy-dispersive x-ray diffraction in a diamond anvil cell)."], "ground_state": {"method": "r²SCAN", "program": "dft", "energy_above_hull_meV_per_atom": 28, "band_gap_eV": 0.45, "magnetic_order": "none"}, "notes_on_the_results": {"notes": ["With 2% less and more volume (steps of 0.02 in ln V), and the shape and atoms relaxed, the pressure changes by +1.77 and −1.62 GPa, which is a bulk modulus of 84.9 GPa. Each 1% of volume changes a by 0.34% and c by 0.32%.", "The r²SCAN gap changes by +57 meV when squeezed and by −55 meV when stretched, so dE/d ln V is −2.80 eV and dE/dP is 33.0 meV per GPa.", "The least direct gap changes by +64 meV when squeezed and by −69 meV when stretched, so its dE/d ln V is −3.31 eV and its dE/dP is 39.0 meV per GPa.", "The remaining notes are on the crystal's structure and ground state.", "The crystal lies 28 meV per atom above another structure of this formula, a measured one (COD 2310649) in space group I-42d.", "In r²SCAN, a gap as narrow as this crystal's is often half the real one, or less."]}, "run_times": {"this_property": ["r²SCAN relaxation in a fixed cell, 5 runs (4 atoms, 490 k-points): from 8 s (1 step) to 13 s (3 steps) on 4 vCPUs (AMD EPYC), summing to 51 s.", "r²SCAN single point with band energies, 3 runs (4 atoms, 256 k-points): from 7 s (bands at 39 k-points) to 7 s (bands at 45 k-points) on 4 vCPUs (AMD EPYC), summing to 21 s.", "Together these used 4.8 vCPU-minutes."]}}